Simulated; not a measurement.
{"formula": "NdPdSb", "space_group": "P6_3/mmc", "property": "vacancy", "of": {"defect": "Nd vacancy", "charge": 0}, "method": {"name": "r²SCAN supercell, relaxed in a fixed cell", "program": "our DFT code", "known_error": "In 25 pure metals the vacancy's energy was 0.3 eV from the measured one on average and up to 1.1 eV off; no alloy or metallic compound was checked, and of magnetic compounds only two oxides, whose O vacancies were 0.3 and 0.9 eV too high."}, "notes": ["The values leave out spin–orbit coupling.", "The remaining notes are on the crystal's structure and ground state.", "A real form can lie above another if it is made at high pressure or temperature. DFT can also misrank two forms, as r²SCAN puts rutile above anatase, and hcp Co above bcc.", "Nd is calculated as trivalent, with its 4f electrons held in the core, so their moment and levels are left out. Its PAW file is pslibrary's, regenerated with an added f projector that was set by agreement with VASP.", "The ground state's values with spin–orbit coupling are our DFT code's without it, plus the changes that VASP finds in r²SCAN, since our DFT code can't add it with our PAW files that hold 4f electrons in the core."], "caution": "Some of these results are doubtful; see the notes after them.", "structure": {"cell": {"a": 4.584, "c": 8.05}, "sites": [["Nd", "2a", 0, 0, 0], ["Pd", "2c", "1/3", "2/3", 0.25], ["Sb", "2d", "1/3", "2/3", 0.75]], "relaxed_in": "r²SCAN", "starting_structure": "a calculated one from the Materials Project"}, "values": {"formation_energy_with_its_atom_put_in_its_element_eV": null, "element_as": null, "change_of_net_moment_without_4f_moments_muB": null}, "ground_state": {"method": "r²SCAN", "program": "our DFT code", "energy_above_hull_meV_per_atom": 37, "magnetic_order_without_4f_moments": "none"}, "notes_on_the_results": {"notes": ["Another defect let the crystal relax to a form that is 7 meV per atom lower, so the crystal may be unstable, though in a metal so small a gain may come from the sampling of k-points.", "Its energy isn't settled. It seems to shift the Fermi level of so small a supercell, which can make its energy far too high. In a supercell of 48 atoms that repeats every 11.3 Å, the calculation gave 3.70 eV for the vacancy, against double hcp Nd (space group P6_3/mmc). A lone vacancy's energy in this crystal may be very different, so nothing here counts as a value. A learned potential (PET-OMat) finds the crystal itself ready to distort, which may be its own error, so DFT started from the undistorted crystal. Other minima weren't looked for, and one may be lower.", "The remaining notes are on the crystal's structure and ground state.", "The crystal lies 37 meV per atom above another structure of this formula, one built by analogy with a form of YPdSb, in space group F-43m."]}, "run_times": {"this_property": ["The learned potential PET-OMat, relaxations of a supercell with a vacancy (47 atoms, 1 defect position): 19 s on 16 vCPUs (AMD EPYC).", "Our DFT code, r²SCAN relaxation in a fixed cell, 2 runs (16 k-points): 32 s (48 atoms, 4 steps) and 53 s (47 atoms, 7 steps) on 16 vCPUs (AMD EPYC).", "Our DFT code, r²SCAN single point, 3 runs (47 atoms): from 43 s (16 k-points, spin-polarised) to 97 s (5×5×5 k-mesh) on 16 vCPUs (AMD EPYC), summing to 3.1 min.", "Our DFT code, r²SCAN single point, 2 runs (6 atoms): 9 s (128 k-points) and 24 s (1,000 k-points) on 4 vCPUs (AMD EPYC).", "Together these used 80 vCPU-minutes.", "Its runs, timed or not, include those on the perfect crystal, but not any shared ones behind its element's energy."]}}